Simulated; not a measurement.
{"formula": "NbSeCl3", "space_group": "P2/c", "property": "point defect", "of": {"defect": "Nb vacancy"}, "method": {"name": "HSE06 supercell at one k-point, with the atoms held where r²SCAN+rVV10 left them after a search in PBEsol, and corrected for its size", "program": "VASP 6.6.1, with our DFT code for the band gap and the permittivities, and pydefect 0.10.1 for the correction"}, "notes": ["Charges from +1 to −5 were calculated, in a supercell of 80 atoms whose images lie 13.4 Å apart. There, at one mean-value k-point, away from Γ, VASP relaxed 69 defect structures with PBEsol, and then, with r²SCAN+rVV10, the best at each charge that the defect held. A relaxation stops, often at its first step in the second functional, once it is predicted to gain under 4 meV more in the first or 8 meV in the second, and that gain is counted. One that runs out of steps may have up to 50 meV left. The size correction (after Kumagai and Oba) uses a static permittivity of 4.6 to 8.7 by axis.", "Only the nearest neighbours are listed, so longer bonds may be left out."], "caution": "The crystal's structure or ground state is in some doubt; see the notes after the results.", "values": {"host_band_gap_eV": 1.81, "stable_charges": [0, -1, -2], "transition_levels": [{"charges": "0/-1", "above_valence_band_eV": 0.83, "below_conduction_band_eV": 0.98}, {"charges": "-1/-2", "above_valence_band_eV": 1.77, "below_conduction_band_eV": 0.04}]}, "structure": {"cell": {"a": 6.255, "b": 6.715, "c": 11.932, "beta": 98.67}, "sites": [["Nb", "4g", 0.0732, 0.145, 0.1459], ["Se", "4g", 0.1719, 0.429, 0.3016], ["Cl", "4g", 0.1563, 0.1793, 0.5446], ["Cl", "4g", 0.2508, 0.0507, 0.8046], ["Cl", "4g", 0.3612, 0.2905, 0.0673]], "relaxed_in": "r²SCAN+rVV10", "starting_structure": "a measured one from the Crystallography Open Database"}, "ground_state": {"method": "r²SCAN+rVV10", "program": "our DFT code", "energy_above_hull_meV_per_atom": 0, "magnetic_order": "none"}, "notes_on_the_results": {"notes": ["VASP then ran HSE06 on four of the defect's structures and on the perfect cell, with the atoms held. Those are the states that were stable in r²SCAN or might become so, and the hybrid hasn't tested any other charge. The valence-band top is the perfect cell's highest level, moved by r²SCAN's step from its k-point to the true top, and the gap of 1.8 eV is HSE06's by our DFT code.", "As the Fermi level rises through the gap, the defect's charge goes from 0 to −1, then −2. (0/−1) lies 0.83 eV above the valence-band top and 0.98 eV below the conduction-band bottom. (−1/−2) lies 1.77 eV above the valence-band top and 0.04 eV below the conduction-band bottom. No positive state was found to be stable in the gap.", "Counting from the valence-band top, the study from r²SCAN+rVV10's energies, in the same gap, has (0/−1) at 0.49 eV; (−1/−2) at 1.61 eV.", "At a charge of −2, with one unpaired electron and 80% of the atoms' spin on two Se, one Se atom nearby moves 1.0 Å towards the site, and then has 1 Se at 2.25 Å and 1 Nb at 2.56 Å, and one Cl and one Se have formed a bond of 2.47 Å. At a charge of −1, one Se atom nearby moves 1.5 Å towards the site, and then has 1 Cl at 2.21 Å and 1 Se at 2.27 Å. At a charge of 0, with one unpaired electron and 87% of the atoms' spin on two Nb, one Se atom nearby moves 1.5 Å towards the site, and then has 1 Cl at 2.21 Å and 1 Se at 2.25 Å.", "At the higher charges, the vacancy's holes can bond the anions around it in many ways. So further starting structures brought those anions together, or moved one towards the empty site. The most promising new structures, if any, were also relaxed in r²SCAN+rVV10, and count where it finds them clearly lower. A still lower one isn't ruled out. That near the conduction-band bottom, and at so high a charge, (−1/−2) may not lie in the gap at all, given the error of the correction for the cell's size.", "The remaining notes are on the crystal's structure and ground state.", "At its size, the gap in r²SCAN+rVV10 is typically 20 to 40% too narrow, by our tests, and can be under half the real one."], "on_the_method": {"known_error": "This sort of defect wasn't checked systematically, but donors' levels deeper than 0.1 eV were 0.3 eV from measured ones on average, and anion vacancies' 0.5 eV."}}, "run_times": {"this_property": ["Our DFT code, r²SCAN single point (20 atoms, 24 k-points): 12 s on 4 vCPUs (AMD EPYC).", "Our DFT code, r²SCAN single point (20 atoms, 90 k-points): 11 s on 16 vCPUs (AMD EPYC).", "Our DFT code, r²SCAN single point with band energies, 2 runs (20 atoms, 24 k-points): 15 s (bands at 33 k-points) and 19 s (bands at 76 k-points) on 16 vCPUs (AMD EPYC).", "Our DFT code, r²SCAN single point with band energies (20 atoms, 24 k-points, bands at 8 k-points): 16 s on 4 vCPUs (AMD EPYC).", "Our DFT code, HSE06 single point with band energies (20 atoms, 36 k-points, bands at 2 k-points): 4.6 min on 32 vCPUs (AMD EPYC).", "Our DFT code, r²SCAN single point with band energies (20 atoms, 50 k-points, bands at 4 k-points): 8 s on 16 vCPUs (AMD EPYC).", "Our DFT code, r²SCAN DFPT Γ-point phonons, permittivity and Born charges with their ground state (20 atoms, 48 k-points, further k-points of its own for the field's response): 2.5 min on 16 vCPUs (AMD EPYC).", "pydefect, finite-size charge corrections, 74 runs: 2 to 3 s each on 4 vCPUs, summing to 3.3 min.", "Its runs, timed or not, include those on the perfect crystal, and the semilocal search for the defect's structures."]}}